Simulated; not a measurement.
{"formula": "Y5Pd4Au", "space_group": "P4/mmm", "property": "electric field gradients and quadrupole couplings", "method": {"name": "r²SCAN", "program": "our DFT code", "known_error": "These runs use's own PAW data, which differ from the ground state's."}, "notes": ["The gradients are for atoms at rest. Vzz is the tensor's principal value of largest size. A coupling is the size of eQVzz/h, for the isotope's tabulated quadrupole moment Q (Stone, IAEA, INDC(NDS)-0833, 2021). A site's number counts its element's sites in the structure's order.", "Spin–orbit coupling is left out, which can move the gradients at and beside Au. In our tests it moved some heavy elements' by next to nothing, and Bi's in Bi₂Se₃ by over half."], "caution": "Some of these results are doubtful; see the notes after them.", "structure": {"cell": {"a": 3.512, "c": 17.62}, "sites": [["Y", "1a", 0, 0, 0], ["Y", "2g", 0, 0, 0.1981], ["Y", "2g", 0, 0, 0.3962], ["Pd", "2h", 0.5, 0.5, 0.0989], ["Pd", "2h", 0.5, 0.5, 0.2971], ["Au", "1d", 0.5, 0.5, 0.5]], "relaxed_in": "r²SCAN", "starting_structure": "a calculated one from the Alexandria database"}, "values": {"sites": {"Y1": {"Vzz_1e21_V_per_m2": 0.5, "asymmetry": 0.0}, "Y2": {"Vzz_1e21_V_per_m2": null}, "Y3": {"Vzz_1e21_V_per_m2": -0.66, "asymmetry": 0.0}, "Pd1": {"Vzz_1e21_V_per_m2": -0.23, "asymmetry": 0.0, "isotope": "105Pd", "quadrupole_coupling_size_MHz": 3.7, "highest_NQR_line_MHz": 1.11}, "Pd2": {"Vzz_1e21_V_per_m2": 0.0}, "Au": {"Vzz_1e21_V_per_m2": -0.59, "asymmetry": 0.0, "Vzz_axis": "along c", "isotope": "197Au", "quadrupole_coupling_size_MHz": 7.8, "highest_NQR_line_MHz": 3.9}}}, "ground_state": {"method": "r²SCAN", "program": "our DFT code", "energy_above_hull_meV_per_atom": 39, "magnetic_order": "none"}, "notes_on_the_results": {"notes": ["In 10²¹ V/m², Vzz comes out as +0.25 (asymmetry 0.00) at Y2. That isn't given as a value, since it changes much with the k-points.", "At Au, a coarser mesh of k-points changes the gradient by 12%.", "By Löwdin's projections in our DFT code, Au's d orbitals hold 9.59 electrons, and dxy + dx²−y² − (dxz + dyz)/2 − dz² is +0.01, with z along the axis of Vzz. These counts move charge from anions to cations, so they compare only between sites with like neighbours, and to about 0.03 electron. A positive imbalance makes Vzz more positive, but uneven p orbitals, which aren't counted, often outweigh it.", "At Pd2, Vzz is under 0.005 in size, and is counted as zero.", "The gradient at Pd1 is what is left of large parts that cancel. In our repeats of gradients over 0.3 × 10²¹ V/m² that passed our other checks, our DFT code's and VASP's sizes differed by over a quarter at 3 of 36 sites of Pd.", "The gradient at Au is less sure than the known error says. Those of linear gold(I) were 11 to 38% too small, and those of square-planar gold(III) up to 1.9 mm/s off, most of all where the measured one is near zero.", "At Y1, Y3 and Pd1, a coarser mesh of k-points may change the gradient by up to a quarter, or by 0.04 × 10²¹ V/m² where it is small."]}, "run_times": {"this_property": ["Our DFT code, r²SCAN single point with electric field gradients (10 atoms, 1,944 k-points): 98 s on 4 vCPUs (Intel Xeon).", "Our DFT code, r²SCAN single point with electric field gradients on a coarser k-mesh as a check (10 atoms, 900 k-points): 55 s on 4 vCPUs (Intel Xeon).", "Our DFT code, r²SCAN single point (10 atoms, 392 k-points): 42 s on 4 vCPUs (Intel Xeon).", "Together these used 13 vCPU-minutes."]}}